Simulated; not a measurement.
{"formula": "Co2PuBr8", "space_group": "C2/m", "property": "a calculation that gave no result", "of": {"calculation": "a fit to the energies of spin orders", "settings": {"transition": "Néel"}}, "method": {"name": "a fit to the energies of spin orders, for the crystal as relaxed in r²SCAN+U+rVV10 (U = 2.3 eV on Co)", "program": "The DFT code for the ground state"}, "notes": ["The remaining notes are on the crystal's structure and ground state.", "A partly filled 5f shell has several states in r²SCAN, and a calculation can end in one that is up to 0.1 eV per atom above the lowest, with another gap and another ranking of the magnetic orders.", "r²SCAN puts the filled 5f levels of plutonium too high and the empty ones too low, so the real gap may be much wider than r²SCAN's, as it was by 1.5 to 2 eV in our tests of three dioxides.", "r²SCAN+U+rVV10 can choose the wrong magnetic order, or give one to a crystal that really has none."], "caution": "The crystal's structure or ground state is in some doubt; see the notes after the results.", "structure": {"cell": {"a": 13.652, "b": 7.788, "c": 6.445, "beta": 92.04}, "sites": [["Co", "4i", 0.1753, 0, 0.621], ["Pu", "2a", 0, 0, 0], ["Br", "4i", 0.1734, 0, 0.2411], ["Br", "4i", 0.339, 0, 0.7247], ["Br", "8j", 0.0826, 0.2465, 0.7505]], "relaxed_in": "r²SCAN+U+rVV10 (U = 2.3 eV on Co)", "starting_structure": "a calculated one from the Alexandria database"}, "ground_state": {"method": "r²SCAN+U+rVV10", "program": "dft", "energy_above_hull_meV_per_atom": 103, "magnetic_order": "antiferromagnetic"}, "notes_on_the_results": {"notes": ["The calculation in r²SCAN+U+rVV10 (U = 2.3 eV on Co) gave no ordering temperature. The couplings were to be fitted to the energies of collinear orders. 14 runs were made, in cells of up to 22 atoms, of which 5 are left out, for moments that changed their sizes or directions. The k-meshes have 30 to 50 points. That leaves too few to fix the couplings, so there are no values. Spins that turn over or change size with their order don't follow a Heisenberg model.", "The remaining notes are on the crystal's structure and ground state.", "The crystal's relaxation moved far from the starting structure.", "The ground state's moments on plutonium are the spins alone, without the orbital moments that spin–orbit coupling brings. The real moments on plutonium, and their order, may be quite different, or they may vanish."]}, "run_times": {"this_calculation": ["r²SCAN+U+rVV10 single point, 21 runs (spin-polarised): from 86 s (11 atoms, 50 k-points) to 13 min (22 atoms, 36 k-points) on 16 vCPUs, summing to 77 min."]}}